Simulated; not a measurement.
{"material": "amorphous Si₈₆Ba₁₄ oxynitride with 83% N", "family": "silicate glasses and oxynitrides", "design": {"base": "Si", "second": "Ba", "second_percent": 14, "third": null, "third_percent": 0, "fourth": null, "fourth_percent": 0, "nitrogen": 83}, "nominal_atomic_percent": {"Ba": 6.05, "N": 47.14, "O": 9.65, "Si": 37.16}, "method": "One cell of this glass, which learned potentials quenched from the melt and DFT then relaxed. One cell's values scatter about the glass's. Springs kept the hot anions from pairing. So fast a quench leaves more disorder than a real glass has, and the composition may really crystallise or unmix. VASP then calculated the cells in r²SCAN+rVV10 at one k-point, without spin. A cell counts as relaxed if no force is over 0.15 eV/Å. A learned potential proposes how the ions follow a strain or a field, and directions in which it slides are pinned. That can leave one cell's modulus a fifth too high. The moduli are Voigt's averages, an upper bound. Neighbours are counted within 1.32 times the cation's usual distance to its three nearest anions, and their means are over the cations. The mean bond length averages each kind of bond's median. The formation energy is from the elements' crystals and molecules, whose runs had their own cutoff and k-meshes, with no correction. The electrons' responses are plain r²SCAN's. The spectrum is of independent electrons on a finer mesh, with the empty bands raised by HSE06's shift. Tauc's line is fitted where α is 30,000 to 200,000 per cm, and no gap is given where it ends well below the cells' lowest transitions. The index is at 633 nm, from ε∞ in a finite field, with that spectrum's dispersion.", "check_against_measurements": {"summary": "Against measurements on dense films and bulk glasses of oxides and oxynitrides, this method's mean error, and its root-mean-square error in a change, were: density 1% low and 5% (45 cases); Young's modulus 18% low and 21% (29 cases); index 1% high and 3% (34 cases); dielectric constant κ 3% low and 37% (76 cases); Tauc gap 13% low and 23% (31 cases, and 1 with no value). Over amorphous materials of all sorts, they were 1% high and 2% for 50 bond lengths, and 1% high and 13% for 53 coordination numbers. No formation energy or thermal conductivity was compared.", "properties": {"density": {"bar": "met", "least_change_taken_as_resolved": "12%"}, "Young's modulus": {"bar": "missed, with an error in a change of 21% (23% among films), against a bar of 11% and 64% for predicting no change", "least_change_taken_as_resolved": "26%"}, "refractive index": {"bar": "missed, with an error in a change of 4.1% among films, against a bar of 3.5% and 19% for predicting no change", "least_change_taken_as_resolved": "7%"}, "dielectric constant κ": {"bar": "missed, with an error in a change of 37% (45% among films), against a bar of 15% and 90% for predicting no change", "least_change_taken_as_resolved": "57%"}, "Tauc gap": {"bar": "missed, with an error in a change of 23%, against a bar of 9% and 39% for predicting no change", "least_change_taken_as_resolved": "26%"}, "mean bond length": {"bar": "missed, with an error in a change of 2.7% among films, against a bar of 2% and 22% for predicting no change", "least_change_taken_as_resolved": "4%"}, "mean coordination number": {"bar": "missed, with an error in a change of 13% (15% among films), against a bar of 10% and 69% for predicting no change", "least_change_taken_as_resolved": "17%"}}}, "atoms_in_the_cell": {"Ba": 6, "N": 48, "O": 10, "Si": 38}, "density_g_per_cm3": 3.486, "youngs_modulus_gpa": 165.146, "mean_coordination": 4.5, "mean_bond_length_angstrom": 2.004, "formation_energy_ev_per_atom": -1.415, "static_dielectric_constant": 8.876, "refractive_index": 1.96, "tauc_gap_ev": 4.395, "bulk_modulus_gpa": 112.445, "shear_modulus_gpa": 65.784, "electronic_dielectric_constant": 3.727, "hse06_gap_between_levels_at_gamma_ev": 3.595, "failures": [], "structure_from_the_learned_potential": {"cubic_cell_side_angstrom": 10.891, "positions_angstrom": {"Ba": [[2.771, 3.511, 6.087], [6.422, 10.77, 1.073], [7.154, 3.391, 4.657], [9.205, 3.252, 8.919], [2.648, 1.359, 9.65], [10.848, 6.318, 5.827]], "N": [[10.515, 9.917, 10.285], [10.191, 5.889, 8.871], [10.886, 8.339, 1.832], [10.0, 6.079, 1.208], [3.991, 6.248, 3.003], [5.308, 0.858, 8.037], [2.266, 1.792, 3.511], [1.975, 4.476, 3.995], [5.093, 2.427, 6.067], [6.695, 3.866, 8.017], [10.38, 9.058, 4.479], [1.41, 3.072, 1.306], [8.457, 8.068, 0.018], [2.536, 9.269, 9.3], [4.497, 5.418, 8.494], [2.026, 6.726, 7.904], [1.877, 4.876, 9.808], [1.874, 9.851, 3.385], [6.473, 6.785, 7.235], [1.412, 7.159, 3.869], [3.892, 6.075, 5.786], [1.83, 5.806, 1.548], [0.915, 7.457, 10.416], [1.048, 9.019, 6.78], [8.919, 8.346, 8.424], [6.777, 9.575, 7.377], [6.1, 7.179, 1.483], [6.381, 6.286, 4.346], [8.147, 8.169, 5.548], [1.705, 10.345, 0.71], [7.3, 6.117, 9.68], [8.396, 7.565, 2.921], [3.836, 4.328, 0.309], [5.689, 8.371, 9.73], [8.984, 1.49, 4.734], [4.796, 8.442, 3.884], [4.182, 10.875, 2.783], [7.823, 4.828, 2.345], [10.463, 3.522, 2.875], [7.828, 10.758, 9.666], [4.107, 8.143, 7.765], [7.645, 1.444, 7.278], [9.45, 10.401, 6.671], [4.08, 1.612, 0.794], [7.582, 1.808, 2.383], [9.201, 3.419, 0.712], [10.19, 0.868, 1.999], [3.475, 10.859, 5.457]], "O": [[10.314, 2.129, 7.087], [3.685, 8.701, 1.364], [5.851, 10.782, 5.118], [0.776, 0.433, 5.377], [3.614, 6.929, 10.418], [8.24, 10.184, 3.23], [0.091, 1.597, 10.69], [4.667, 3.04, 2.702], [8.448, 5.444, 5.859], [6.341, 3.324, 0.505]], "Si": [[3.582, 5.372, 9.906], [4.878, 0.752, 6.204], [2.825, 9.988, 1.998], [1.284, 3.282, 3.079], [6.173, 2.412, 7.422], [10.567, 2.473, 1.278], [8.383, 9.117, 6.956], [7.659, 3.192, 1.472], [9.334, 7.639, 1.518], [2.094, 4.418, 0.605], [0.018, 9.954, 5.892], [3.737, 1.648, 2.505], [1.17, 9.138, 10.406], [0.722, 8.571, 3.417], [4.603, 10.082, 4.305], [4.802, 3.135, 1.008], [8.729, 8.838, 4.065], [0.051, 0.161, 0.636], [9.175, 1.243, 6.366], [5.891, 8.272, 7.92], [4.59, 7.667, 2.284], [7.143, 6.37, 2.784], [6.938, 0.174, 8.245], [8.891, 6.853, 9.288], [6.274, 5.409, 8.356], [9.53, 4.64, 1.949], [8.822, 0.922, 3.205], [3.961, 8.269, 9.588], [2.3, 5.928, 3.22], [6.741, 7.385, 10.756], [7.392, 6.622, 5.746], [2.081, 0.32, 4.453], [3.684, 6.453, 7.349], [0.633, 6.861, 1.094], [8.933, 9.502, 9.747], [0.927, 6.212, 9.198], [2.225, 8.505, 7.72], [4.703, 6.724, 4.506]]}}, "structure_relaxed_by_dft": {"cubic_cell_side_angstrom": 10.906, "positions_angstrom": {"Ba": [[2.754, 3.495, 6.106], [6.415, 10.778, 1.062], [7.215, 3.39, 4.682], [9.194, 3.243, 8.942], [2.614, 1.391, 9.681], [10.88, 6.361, 5.848]], "N": [[10.532, 9.933, 10.305], [10.196, 5.889, 8.886], [10.902, 8.354, 1.836], [10.007, 6.09, 1.23], [3.993, 6.264, 3.007], [5.323, 0.883, 8.038], [2.277, 1.79, 3.516], [1.999, 4.472, 3.998], [5.094, 2.45, 6.062], [6.716, 3.881, 8.009], [10.399, 9.069, 4.493], [1.423, 3.06, 1.303], [8.464, 8.084, 0.024], [2.536, 9.264, 9.331], [4.5, 5.411, 8.494], [2.029, 6.741, 7.927], [1.873, 4.877, 9.818], [1.878, 9.866, 3.384], [6.483, 6.802, 7.247], [1.402, 7.162, 3.857], [3.868, 6.099, 5.789], [1.828, 5.801, 1.55], [0.906, 7.457, 10.438], [1.057, 9.029, 6.801], [8.94, 8.359, 8.441], [6.789, 9.597, 7.393], [6.109, 7.187, 1.491], [6.384, 6.297, 4.365], [8.151, 8.192, 5.558], [1.706, 10.366, 0.713], [7.297, 6.137, 9.69], [8.412, 7.565, 2.937], [3.843, 4.313, 0.293], [5.698, 8.388, 9.751], [9.002, 1.469, 4.733], [4.797, 8.46, 3.889], [4.19, 10.891, 2.793], [7.818, 4.832, 2.345], [10.491, 3.539, 2.868], [7.843, 10.777, 9.673], [4.114, 8.151, 7.785], [7.656, 1.453, 7.272], [9.471, 10.421, 6.693], [4.103, 1.593, 0.801], [7.594, 1.804, 2.383], [9.205, 3.42, 0.72], [10.2, 0.871, 1.998], [3.491, 10.878, 5.455]], "O": [[10.326, 2.161, 7.074], [3.698, 8.722, 1.36], [5.872, 10.819, 5.118], [0.786, 0.417, 5.392], [3.638, 6.92, 10.437], [8.264, 10.184, 3.214], [0.082, 1.608, 10.705], [4.677, 3.045, 2.693], [8.477, 5.472, 5.856], [6.354, 3.312, 0.492]], "Si": [[3.584, 5.367, 9.91], [4.887, 0.771, 6.201], [2.834, 10.012, 2.0], [1.293, 3.281, 3.086], [6.175, 2.429, 7.421], [10.58, 2.482, 1.286], [8.397, 9.134, 6.972], [7.663, 3.193, 1.476], [9.344, 7.652, 1.529], [2.098, 4.415, 0.603], [0.018, 9.961, 5.914], [3.75, 1.648, 2.513], [1.169, 9.14, 10.434], [0.724, 8.587, 3.419], [4.622, 10.102, 4.308], [4.811, 3.127, 0.994], [8.745, 8.846, 4.073], [0.05, 0.166, 0.638], [9.195, 1.243, 6.364], [5.901, 8.295, 7.935], [4.597, 7.678, 2.284], [7.142, 6.377, 2.799], [6.951, 0.186, 8.249], [8.897, 6.861, 9.297], [6.282, 5.422, 8.357], [9.532, 4.644, 1.95], [8.835, 0.911, 3.202], [3.967, 8.273, 9.62], [2.305, 5.931, 3.222], [6.751, 7.396, 10.776], [7.401, 6.641, 5.755], [2.087, 0.315, 4.455], [3.687, 6.461, 7.361], [0.631, 6.862, 1.108], [8.949, 9.516, 9.762], [0.921, 6.219, 9.212], [2.23, 8.517, 7.75], [4.7, 6.742, 4.516]]}}, "run_times": ["melt and quench on the learned potential PET-MAD-S 1.6 (with VASP's single points, to correct its pressure), 6 runs (97 to 102 atoms): 5,906 to 9,650 s each on 4 vCPUs (AMD EPYC, Intel Xeon).", "r²SCAN+rVV10 relaxation in VASP, 6 runs (97 to 102 atoms): 317 to 1,073 s each on 16 vCPUs (AMD EPYC, Intel Xeon).", "r²SCAN response to a field in VASP, 4 runs (97 to 102 atoms): 620 to 1,733 s each on 16 vCPUs (AMD EPYC, Intel Xeon).", "r²SCAN+rVV10 force constants in VASP, 4 runs (97 to 102 atoms): 595 to 760 s each on 16 vCPUs (AMD EPYC).", "r²SCAN+rVV10 elastic constants in VASP, 6 runs (97 to 102 atoms): 777 to 1,503 s each on 16 vCPUs (AMD EPYC, Intel Xeon).", "HSE06 levels in VASP, 4 runs (97 to 102 atoms): 122 to 231 s each on 16 vCPUs (AMD EPYC, Intel Xeon).", "r²SCAN optical spectrum in VASP, 4 runs (97 to 102 atoms): 420 to 964 s each on 16 vCPUs (AMD EPYC, Intel Xeon)."]}